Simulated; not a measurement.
{"formula": "MnV2Te6", "space_group": "C2/m", "property": "relaxed structure and formation energy", "method": {"name": "r²SCAN+rVV10", "program": "dft", "known_error": "On layered crystals in our tests, it missed measured formation enthalpies by 0.08 eV per atom and volumes by 1.9% on average. Its competing phases and elements may have used any of our builds. Put on one zero, their energies agreed within 0.13 meV per atom in nine of ten, but about one magnetic run in fifty ended in another state."}, "notes": ["A learned potential took the relaxation's first steps, and DFT finished it. No distortion of lower symmetry was looked for, except any that an order of spins or orbitals brings, so the crystal may be unstable against one.", "The values with spin–orbit coupling rest on a further run, with no atom moved and the spins started along c. All the others leave it out.", "The hull is built from a list of measured and predicted phases of these elements, in the same method. Most of those were relaxed by a learned potential and then loosely by DFT, which in a few left the potential's cell as it was.", "In our tests the cohesive energies of 22 transition metals missed by 0.4 eV per atom on average, and a compound carries its elements' errors in proportion.", "The states at the Fermi level are averaged over about 0.1 eV.", "A label such as Te1 counts that element's sites, in the structure's order.", "The formation energy is relative to antiferromagnetic δ-Mn (lower in r²SCAN+rVV10 than its usual form), bcc V and trigonal Te.", "Our list of phases has no other structure of this formula, so none was compared.", "r²SCAN+rVV10 can give a metal moments that are too large, or that the real one lacks, and can choose the wrong order."], "caution": "Some of these results are doubtful; see the notes after them.", "values": {"formation_energy_eV_per_atom": -0.448, "energy_above_hull_meV_per_atom": 53, "cohesive_energy_eV_per_atom": 3.6, "band_gap_eV": 0.0, "states_at_fermi_level_per_eV_per_atom": 0.46, "unenhanced_sommerfeld_coefficient_mJ_per_K2_per_mol_of_atoms": 1.09, "density_g_per_cm3": 6.51, "volume_Å3_per_atom": 26.15, "magnetic_order": "antiferromagnetic", "kind_of_order_is_decided_in_this_method": false, "net_moment_μB_per_formula_unit": 0.0, "formation_energy_with_spin_orbit_eV_per_atom": -0.448, "band_gap_with_spin_orbit_eV": 0.0, "states_at_fermi_level_with_spin_orbit_per_eV_per_atom": 0.46, "dimensions_of_bonding": 2, "is_polar": false, "nearest_neighbours_Å": {"V–Te": 2.66, "Mn–Te": 2.68}, "neighbours": {"Mn": "6 Te (4 at 2.68 and 2 at 2.70 Å) [MnTe₆ octahedron, angles 85 to 95°]", "V": "6 Te at 2.66 to 2.78 Å [VTe₆ octahedron, angles 82 to 102°]", "Te1": "1 Mn at 2.70 Å and 2 V at 2.73 Å", "Te2": "3 V (1 at 2.66 and 2 at 2.71 Å)", "Te3": "2 Mn at 2.68 Å and 1 V at 2.78 Å"}, "shortest_distances_of_other_pairs_Å": {"V–V": 3.4, "Mn–Mn": 3.72}, "lowest_mixture_of_other_formulas": [{"formula": "VTe2", "space_group": "Pa-3", "share_of_atoms": 0.667, "formation_energy_eV_per_atom": -0.547, "structure_is_by_analogy": true}, {"formula": "MnTe2", "space_group": "P-3m1", "share_of_atoms": 0.333, "formation_energy_eV_per_atom": -0.41, "structure_is_by_analogy": true}], "energy_above_that_mixture_meV_per_atom": 53}, "structure": {"cell": {"a": 14.327, "b": 3.721, "c": 9.123, "beta": 104.57}, "sites": [["Mn", "2a", 0, 0, 0], ["V", "4i", 0.3194, 0, 0.6425], ["Te", "4i", 0.0363, 0, 0.3053], ["Te", "4i", 0.317, 0, 0.3495], ["Te", "4i", 0.3614, 0, 0.9569]], "relaxed_in": "r²SCAN+rVV10", "before_relaxation": {"source": "a calculated one from the Open Quantum Materials Database", "space_group": "C2/m", "cell": {"a": 14.78, "b": 3.645, "c": 9.317, "beta": 112.83}, "sites": [["Mn", "2a", 0, 0, 0], ["V", "4i", 0.3589, 0, 0.7043], ["Te", "4i", 0.0093, 0, 0.2967], ["Te", "4i", 0.2909, 0, 0.3797], ["Te", "4i", 0.3617, 0, 0.9827]]}}, "notes_on_the_results": {"notes": ["The crystal's relaxation moved far from the starting structure.", "Through its 6 Te, Mn shares edges with 2 Mn and 4 V. Through its 6 Te, V shares edges with 2 Mn and 4 V.", "The strongest bonds, judged by their lengths, form layers, and the shortest contact between those is Te–Te at 3.76 Å.", "The MnTe₂ in the mixture lies 5 meV per atom below a measured form, which is in space group Pa-3 (COD 1011352).", "The magnetic order is undecided, since the lowest states are too close to rank with confidence."]}, "run_times": {"relaxation_and_ground_state": ["The learned potential PET-OMat, first guess at the structure, which DFT may not use (9 atoms): 7 s on 4 vCPUs (Intel Xeon).", "r²SCAN+rVV10 single point (9 atoms, 60 k-points, spin-polarised): 16 s on 4 vCPUs (AMD EPYC).", "r²SCAN+rVV10 single point, 27 runs (spin-polarised, light settings): from 5 s (9 atoms, 225 k-points) to 66 s (36 atoms, 72 k-points) on 16 vCPUs (AMD EPYC), summing to 7.7 min.", "r²SCAN+rVV10 relaxation, 4 runs (spin-polarised): from 35 s (9 atoms, 432 k-points, 4 steps) to 81 s (9 atoms, 180 k-points, 14 steps) on 16 vCPUs (AMD EPYC), summing to 3.9 min.", "r²SCAN+rVV10 single point with band energies (18 atoms, 216 k-points, bands at 147 k-points, spin-polarised): 60 s on 16 vCPUs (AMD EPYC).", "r²SCAN+rVV10 single point with density of states (18 atoms, 48 k-points, 384-point k-mesh for the density of states, spin-polarised): 42 s on 16 vCPUs (AMD EPYC).", "r²SCAN+rVV10+SOC single point with density of states (18 atoms, 48 k-points, 384-point k-mesh for the density of states): 87 s on 16 vCPUs (AMD EPYC).", "Together these used 3.9 vCPU-hours."]}}